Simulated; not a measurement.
{"material": "amorphous SiO₂/largely crystalline HfO₂ with an oxide layer of 50% Ge and 50% La, at 3.6×10¹⁴ cations/cm²", "family": "thinner and thicker dipole layers between amorphous silica and largely crystalline hafnia", "design": {"dopant": "La", "codopant": "Ge", "share": 50, "cations": 4}, "added_cations_1e14_per_cm2": {"Ge": 1.81, "La": 1.81}, "method": "Learned potentials made this structure. NEP89 quenched the two films, and PET-MAD relaxed them, and then, with every mass set to 25 u, melted the middle of the stack at 5000 K, held it at 3200 K for 4.5 ps, cooled it to 1400 K in 9 ps and then to 100 K, and relaxed it. r²SCAN at 500 eV (PAW, Γ point, dipole correction) then relaxed it for up to 12 steps, towards 0.12 eV/Å. Atoms tagged 0 stayed where the potentials put them, and those tagged 2 moved as one body. The undoped stacks' and crystalline oxides' values were calculated beforehand in the DFT code, with the same PAW files. A threshold shift is the vacuum step of a blank, which is the same stack with a layer of HfO₂, less this stack's. The blank's layer has as many cations as this one. What HSE06 adds to the blank is taken from a blank with eight. No cell was tested for whether bonds still join the silica to the hafnia.", "check_against_measurements": "At this dose the method failed its check. With La, Al and Y, mean shifts from the blank were 0.165 V off, where predicting no shift gives 0.166, though the three came out in the measured order. From the stack with no layer, which wasn't the check's zero, they were 0.05 V off. The measured values were interpolated or scaled from other doses, and the other elements and quantities are unchecked at this one. No measured shift was compared for Ge. Measured with La alone, in other stacks: −55 mV for each 10¹⁴/cm² (Suarez-Segovia et al., IEEE Electron Device Letters), and −0.35 V from a cap of unknown dose (Sato et al., VLSI Symposium 2008).", "limits": "There is no silicon channel, gate metal or fixed charge, and the layer was put at the interface by hand. The potentials have no explicit long-range electrostatics. PET-MAD's energies favour large dipoles more than r²SCAN's do, so it probably exaggerates differences between layers. The slab's free faces can set its gap. The melt's height is fixed by an assumed volume for each oxide, which the added thickness mostly repeats.", "note": "This is one small glass. Its step scatters from glass to glass by 0.6 to 1.2 V, depending on the layer, so only the mean of many is a prediction. A state's shares are as the DFT code divides it among the atoms, and another division would give other shares.", "zero_of_the_shifts": "The blank only adds HfO₂ to HfO₂, which should shift nothing, yet its vacuum step lies 0.21 ± 0.05 V from that of the stack with no layer, for an unknown cause. So the zero of these shifts is unsure by about that much, and those from the blank were mostly more negative than the measured ones.", "threshold_shift_of_all_cells_V": {"mean": -0.225, "standard_error": 0.069, "cells": 127, "mean_from_the_stack_with_no_layer": -0.007}, "r2SCAN": {"vacuum_step_hafnia_less_silica_eV": -0.952, "slab_gap_eV": 4.199, "highest_filled_state_shares": {"Si": 0.0, "O": 0.95, "Hf": 0.04, "La": 0.0, "Ge": 0.0}, "lowest_empty_state_shares": {"Si": 0.01, "O": 0.51, "Hf": 0.34, "La": 0.07, "Ge": 0.07}, "threshold_shift_V": 0.021, "largest_force_left_eV_per_angstrom": 0.084, "dopants": {"Ge": {"effective_coordination_number": 3.88, "oxygen_bond_angstrom": 1.754, "share_of_its_oxygens_on_Si": 0.12, "share_of_its_oxygens_on_Hf": 0.88}, "La": {"effective_coordination_number": 4.9, "oxygen_bond_angstrom": 2.406, "share_of_its_oxygens_on_Si": 0.09, "share_of_its_oxygens_on_Hf": 0.91}}, "Si_O_Si_bridges": 42, "oxygens_on_one_Si": 12, "O_O_bonds": 0}, "structure_from_the_learned_potentials": {"cell_angstrom": [10.5, 10.5, 28.0], "elements": "Si O Si O O Si Si O Si O O O O Si O Si O O O O Si O Si O O Si Si Si O O O O Si O O Si O O O Si O O O Si O Si O O O O O O O Si Si O O O O O O O Si Si Si O Si O O Si O O O Hf O O O Hf Hf O Hf O O O O O O O O O O Hf O O O Hf O O O Hf O O O O O Hf O O O Hf O Hf O Hf Hf O Hf O O O O O Hf Hf O Hf Hf O O O Hf O Hf Hf O O Hf O O O Hf O Hf Hf O O O La O La O O Ge Ge O", "tags": "00001100011011111111101000011110101011010100110101001100111000000000110012211121221212212221111111212211222122122122121112221111221221122122211111111111111", "positions_angstrom": [[4.75, 7.036, 8.654], [2.42, 5.132, 5.908], [0.911, 1.338, 6.173], [9.968, 1.146, 5.404], [0.213, 9.669, 12.174], [7.255, 5.59, 9.3], [4.015, 5.354, 6.286], [6.361, 6.863, 8.864], [9.177, 10.267, 5.837], [10.19, 7.524, 9.779], [5.65, 0.638, 11.784], [8.077, 5.046, 8.006], [2.114, 9.187, 14.05], [4.242, 0.721, 11.012], [6.282, 4.638, 10.201], [9.914, 6.162, 10.631], [2.986, 4.343, 10.28], [10.035, 6.498, 12.209], [4.496, 0.858, 9.425], [1.936, 8.929, 9.492], [1.768, 4.857, 9.332], [4.184, 5.686, 7.894], [2.944, 8.449, 10.678], [8.884, 2.545, 8.118], [4.571, 6.675, 5.497], [6.017, 2.934, 6.26], [1.333, 4.062, 6.501], [7.1, 1.259, 11.362], [2.162, 7.539, 11.72], [7.314, 5.138, 12.809], [3.336, 9.914, 11.4], [9.097, 10.41, 7.477], [1.613, 4.626, 14.126], [2.568, 8.235, 5.517], [3.311, 1.971, 11.55], [8.727, 3.839, 7.145], [0.463, 1.614, 11.93], [7.07, 1.156, 9.726], [7.56, 3.459, 6.056], [6.1, 10.262, 17.868], [10.188, 4.301, 6.508], [7.202, 2.795, 11.777], [1.618, 2.688, 5.667], [0.97, 7.788, 8.869], [1.865, 6.41, 8.867], [9.944, 0.467, 11.448], [4.386, 8.223, 7.593], [1.889, 6.289, 14.218], [6.209, 0.022, 7.512], [9.854, 0.555, 9.838], [0.701, 8.116, 7.335], [10.209, 9.089, 5.316], [0.336, 4.897, 10.152], [3.363, 3.641, 11.679], [6.171, 10.5, 5.882], [0.667, 1.459, 7.772], [8.367, 5.931, 10.394], [4.871, 3.985, 12.272], [4.193, 7.595, 10.079], [5.818, 1.536, 5.421], [7.659, 10.104, 5.307], [1.819, 3.884, 8.023], [4.148, 8.184, 5.971], [5.887, 1.155, 8.622], [1.2, 8.951, 6.031], [4.926, 4.071, 5.868], [9.696, 1.158, 8.363], [5.078, 9.391, 5.381], [10.497, 4.46, 14.126], [6.472, 4.236, 11.784], [1.77, 10.483, 6.042], [5.759, 2.565, 7.831], [6.706, 1.404, 14.209], [4.282, 2.5, 22.269], [0.282, 9.504, 20.681], [9.113, 4.37, 18.232], [3.939, 4.25, 18.951], [9.05, 8.706, 16.765], [6.948, 7.75, 21.166], [8.381, 0.454, 11.929], [4.285, 5.999, 22.268], [3.139, 0.751, 22.691], [0.537, 8.05, 17.296], [5.581, 7.749, 22.638], [8.11, 9.348, 15.12], [0.284, 6.002, 20.68], [5.532, 9.503, 20.682], [6.267, 3.612, 16.795], [0.329, 4.25, 22.635], [8.058, 2.5, 20.877], [8.06, 6.0, 20.875], [4.13, 6.232, 18.839], [0.788, 5.382, 16.782], [1.286, 4.311, 19.057], [9.99, 7.412, 14.689], [1.85, 7.0, 16.176], [3.434, 1.029, 14.167], [1.67, 0.599, 19.092], [8.388, 4.25, 22.688], [10.385, 5.832, 18.463], [5.53, 2.501, 20.682], [3.14, 7.751, 22.69], [2.544, 7.641, 19.091], [0.813, 2.472, 17.016], [0.279, 2.499, 20.678], [9.534, 2.499, 22.265], [3.138, 4.251, 22.693], [3.226, 5.772, 17.076], [5.58, 4.249, 22.638], [9.536, 9.499, 22.269], [5.837, 6.58, 17.984], [9.533, 5.999, 22.266], [0.332, 0.751, 22.638], [8.949, 5.69, 14.007], [1.697, 4.25, 21.165], [2.81, 9.501, 20.878], [1.746, 0.612, 13.113], [5.532, 6.0, 20.681], [9.911, 0.119, 17.067], [0.55, 1.013, 14.574], [8.738, 6.931, 17.843], [8.39, 0.752, 22.693], [4.284, 9.501, 22.267], [6.947, 0.75, 21.167], [5.675, 0.178, 16.292], [0.782, 7.898, 13.134], [7.326, 5.339, 17.48], [3.906, 2.473, 17.118], [2.807, 2.501, 20.88], [2.811, 5.999, 20.878], [2.676, 9.565, 18.356], [5.58, 0.752, 22.64], [1.697, 0.75, 21.163], [3.767, 9.754, 15.159], [2.527, 3.888, 15.237], [8.059, 9.501, 20.885], [1.699, 7.75, 21.164], [6.586, 1.083, 18.748], [8.39, 7.748, 22.692], [0.331, 7.752, 22.637], [6.946, 4.25, 21.164], [6.751, 4.199, 19.153], [5.39, 2.867, 18.489], [2.402, 3.862, 17.356], [4.603, 9.878, 18.374], [2.235, 4.049, 12.728], [7.385, 9.291, 17.802], [5.018, 2.765, 15.001], [7.862, 5.553, 15.574], [9.728, 2.162, 18.657], [2.324, 0.078, 16.56], [5.404, 9.253, 14.161], [0.807, 0.887, 16.273], [6.705, 10.279, 14.757], [3.33, 8.322, 16.502]]}, "structure_after_r2SCAN": {"cell_angstrom": [10.5, 10.5, 28.0], "elements": "Si O Si O O Si Si O Si O O O O Si O Si O O O O Si O Si O O Si Si Si O O O O Si O O Si O O O Si O O O Si O Si O O O O O O O Si Si O O O O O O O Si Si Si O Si O O Si O O O Hf O O O Hf Hf O Hf O O O O O O O O O O Hf O O O Hf O O O Hf O O O O O Hf O O O Hf O Hf O Hf Hf O Hf O O O O O Hf Hf O Hf Hf O O O Hf O Hf Hf O O Hf O O O Hf O Hf Hf O O O La O La O O Ge Ge O", "tags": "00001100011011111111101000011110101011010100110101001100111000000000110012211121221212212221111111212211222122122122121112221111221221122122211111111111111", "positions_angstrom": [[4.75, 7.036, 8.654], [2.42, 5.132, 5.908], [0.911, 1.338, 6.173], [9.968, 1.146, 5.404], [0.129, 9.629, 12.152], [7.239, 5.576, 9.302], [4.015, 5.354, 6.286], [6.361, 6.863, 8.864], [9.177, 10.267, 5.837], [10.194, 7.507, 9.783], [5.63, 0.596, 11.792], [8.077, 5.046, 8.006], [1.926, 9.182, 14.099], [4.219, 0.715, 11.022], [6.283, 4.612, 10.212], [9.879, 6.152, 10.635], [2.931, 4.353, 10.32], [9.987, 6.456, 12.219], [4.5, 0.849, 9.433], [1.933, 8.92, 9.499], [1.739, 4.855, 9.336], [4.184, 5.686, 7.894], [2.942, 8.447, 10.691], [8.884, 2.545, 8.118], [4.571, 6.675, 5.497], [6.017, 2.934, 6.26], [1.333, 4.062, 6.501], [7.059, 1.255, 11.372], [2.16, 7.533, 11.734], [7.276, 5.151, 12.83], [3.328, 9.903, 11.399], [9.097, 10.41, 7.477], [1.508, 4.63, 14.147], [2.568, 8.235, 5.517], [3.336, 1.988, 11.566], [8.727, 3.839, 7.145], [0.416, 1.588, 11.932], [7.058, 1.191, 9.734], [7.56, 3.459, 6.056], [5.565, 10.225, 18.082], [10.188, 4.301, 6.508], [7.12, 2.778, 11.852], [1.618, 2.688, 5.667], [0.97, 7.788, 8.869], [1.856, 6.402, 8.86], [9.899, 0.445, 11.436], [4.386, 8.223, 7.593], [1.792, 6.266, 14.257], [6.209, 0.022, 7.512], [9.83, 0.544, 9.83], [0.701, 8.116, 7.335], [10.209, 9.089, 5.316], [0.298, 4.891, 10.134], [3.333, 3.644, 11.71], [6.171, 10.5, 5.882], [0.667, 1.459, 7.772], [8.333, 5.948, 10.392], [4.826, 4.04, 12.284], [4.182, 7.587, 10.075], [5.818, 1.536, 5.421], [7.659, 10.104, 5.307], [1.819, 3.884, 8.023], [4.148, 8.184, 5.971], [5.887, 1.155, 8.622], [1.2, 8.951, 6.031], [4.926, 4.071, 5.868], [9.696, 1.158, 8.363], [5.078, 9.391, 5.381], [10.394, 4.436, 14.129], [6.431, 4.24, 11.814], [1.77, 10.483, 6.042], [5.759, 2.565, 7.831], [6.446, 1.323, 14.435], [3.821, 2.498, 22.412], [-0.18, 9.501, 20.823], [8.684, 4.38, 18.373], [3.511, 4.299, 19.061], [8.616, 8.842, 17.117], [6.486, 7.748, 21.309], [8.346, 0.464, 11.932], [3.823, 5.996, 22.41], [2.677, 0.748, 22.833], [0.195, 8.333, 17.364], [5.12, 7.746, 22.781], [7.74, 9.213, 15.394], [-0.178, 6.0, 20.823], [5.071, 9.5, 20.825], [5.902, 3.638, 16.91], [-0.132, 4.247, 22.778], [7.596, 2.498, 21.02], [7.599, 5.998, 21.018], [3.696, 6.276, 18.906], [0.331, 5.475, 16.92], [0.832, 4.236, 19.157], [10.002, 7.332, 14.712], [1.308, 7.057, 16.198], [3.195, 1.009, 14.321], [1.144, 0.607, 19.203], [7.927, 4.248, 22.831], [9.969, 5.79, 18.652], [5.068, 2.499, 20.824], [2.679, 7.749, 22.832], [2.024, 7.617, 19.226], [0.463, 2.539, 17.011], [-0.183, 2.497, 20.82], [9.072, 2.497, 22.408], [2.676, 4.248, 22.836], [2.743, 5.82, 17.199], [5.118, 4.247, 22.781], [9.075, 9.497, 22.411], [5.432, 6.548, 18.045], [9.072, 5.997, 22.408], [-0.13, 0.749, 22.78], [8.847, 5.667, 14.113], [1.236, 4.248, 21.307], [2.349, 9.499, 21.021], [1.566, 0.585, 13.235], [5.071, 5.997, 20.824], [9.472, 0.281, 17.138], [0.243, 0.977, 14.591], [8.399, 6.974, 18.013], [7.929, 0.75, 22.836], [3.823, 9.498, 22.41], [6.486, 0.748, 21.31], [5.276, 0.105, 16.468], [0.73, 7.85, 13.094], [6.956, 5.327, 17.556], [3.542, 2.496, 17.244], [2.346, 2.499, 21.022], [2.35, 5.997, 21.021], [2.066, 9.517, 18.428], [5.119, 0.75, 22.782], [1.235, 0.747, 21.306], [3.46, 9.719, 15.376], [2.302, 3.896, 15.342], [7.598, 9.498, 21.027], [1.237, 7.748, 21.307], [6.008, 1.069, 18.923], [7.928, 7.745, 22.835], [-0.13, 7.749, 22.779], [6.485, 4.248, 21.307], [6.335, 4.239, 19.279], [4.983, 2.913, 18.639], [2.046, 3.895, 17.445], [4.058, 9.772, 18.473], [2.228, 4.006, 12.81], [6.916, 9.324, 18.1], [4.706, 2.741, 15.122], [7.759, 5.483, 15.688], [9.46, 2.202, 18.751], [1.905, 0.102, 16.644], [5.08, 9.181, 14.338], [0.413, 0.939, 16.304], [6.364, 10.198, 14.959], [2.855, 8.284, 16.603]]}, "run_times": ["melt and quench of 2 cells with the learned potential PET-MAD, 64 runs (155 atoms): 2,180 to 5,433 s each on 4 vCPUs (AMD EPYC, Intel Xeon).", "r²SCAN relaxation, 128 runs (155 atoms): 104 to 811 s each on 16 vCPUs (AMD EPYC, Intel Xeon).", "HSE06 single point, 4 runs (155 atoms): 494 to 588 s each on 16 vCPUs (AMD EPYC)."]}